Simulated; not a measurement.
{"formula": "LaAlTe3", "space_group": "C2/m", "property": "lattice thermal conductivity", "of": {"temperature_K": 600}, "method": {"name": "the phonons' Boltzmann equation with three-phonon, four-phonon and isotope scattering, and wave-like tunnelling between branches, on forces from r²SCAN+rVV10", "program": "The DFT code, phono3py 4.13 and FourPhonon 1.3, with our own scripts for the force constants", "known_error": "In our test of r²SCAN near 300 K on 7 crystals with such strongly damped phonons, it was typically a factor of 1.4 from the measured value, and mostly too low."}, "notes": ["The crystal is taken as perfectly ordered, and any mixing of its elements on one kind of site, as in a solid solution, would usually lower the conductivity, and greatly if their masses differ widely.", "The conductivity is a mean over directions, for the perfect lattice as it is at 0 K, whether or not that survives to this temperature.", "The force constants were fitted to the forces in 142 randomly displaced supercells, with Born charges found by perturbation theory with r²SCAN.", "The strongest bonds set the cubic forces' share, which says little of a loosely held atom.", "The carriers' medians are weighted by the heat that each mode carries, and that of the free path needn't be the product of the other two. These medians follow whichever modes still carry the heat, so more scattering can raise them.", "Branches are counted from the lowest at each wavevector.", "The phonons' mesh has 910 wavevectors, and a listed mode's share of the heat is that of all its equivalent wavevectors together. The modes nearest Γ also stand for the longer waves that the mesh misses, so their shares, and those of the lowest frequencies, depend on the mesh.", "Tunnelling between branches is in the conductivity, and is left out of the shares of the heat and of the medians.", "An element's sites are numbered in the order in which the structure lists them.", "Wavevectors q are in the reciprocal axes of the conventional cell.", "The values leave out spin–orbit coupling.", "The remaining notes are on the crystal's structure and ground state.", "Without spin–orbit coupling, a narrow gap in r²SCAN+rVV10 of a compound of Sb, Te, Hg or Tl can be too wide as well as too narrow."], "caution": "Some of these results are doubtful; see the notes after them.", "values": {"conductivity_W_per_m_K": 0.84, "conductivity_by_axis_W_per_m_K": {"a": 0.78, "b": 0.85, "c": 0.88}, "principal_conductivities_W_per_m_K": [0.69, 0.85, 0.98], "isotopically_pure_conductivity_W_per_m_K": 0.84, "conductivity_in_100_nm_grains_W_per_m_K": 0.69, "conductivity_by_axis_within_one_100_nm_grain_W_per_m_K": {"a": 0.61, "b": 0.74, "c": 0.72}, "frequency_below_which_heat_is_carried_in_100_nm_grains_cm-1": {"50%": 36, "90%": 100}, "percent_of_heat_by_the_lowest_three_branches_in_100_nm_grains": 64, "lattice_thermal_diffusivity_mm2_per_s": 0.67, "isochoric_heat_capacity_MJ_per_m3_K": 1.25, "heat_carriers": {"median_free_path_nm": 13, "median_speed_km_per_s": 1.7, "median_lifetime_ps": 6.3, "percent_of_heat_capacity_that_carries_half_the_heat": 0.79}, "frequency_below_which_heat_is_carried_cm-1": {"50%": 30, "90%": 91}, "percent_of_heat_by_frequency_cm-1": {"0 to 20": 32, "20 to 40": 31, "40 to 60": 14, "60 to 80": 10, "80 to 100": 5, "100 to 120": 3, "120 to 140": 2, "over 140": 4}, "percent_of_heat_by_branch": {"1": 22, "2": 24, "3": 25, "4": 4, "5": 2, "6": 2, "7 to 30": 21}, "modes_that_carry_the_most_heat": [{"branch": 3, "at": "q = (1/5, 0, 0)", "equivalent_wavevectors": 2, "frequency_cm-1": 17, "speed_km_per_s": 3.8, "lifetime_ps": 44, "percent_of_heat": 4.7}, {"branch": 3, "at": "q = (0, 0, 1/13)", "equivalent_wavevectors": 2, "frequency_cm-1": 18, "speed_km_per_s": 3.7, "lifetime_ps": 27, "percent_of_heat": 3.1}, {"branch": 3, "at": "q = (0, 1/7, 0)", "equivalent_wavevectors": 2, "frequency_cm-1": 18, "speed_km_per_s": 3.8, "lifetime_ps": 20, "percent_of_heat": 2.0}, {"branch": 1, "at": "q = (1/5, 0, −1/13)", "equivalent_wavevectors": 2, "frequency_cm-1": 11, "speed_km_per_s": 1.5, "lifetime_ps": 100, "percent_of_heat": 1.7}, {"branch": 2, "at": "q = (1/5, 0, 0)", "equivalent_wavevectors": 2, "frequency_cm-1": 11, "speed_km_per_s": 2.3, "lifetime_ps": 42, "percent_of_heat": 1.6}, {"branch": 3, "at": "q = (0, 1/7, 1/13)", "equivalent_wavevectors": 4, "frequency_cm-1": 27, "speed_km_per_s": 3.7, "lifetime_ps": 9.1, "percent_of_heat": 1.6}, {"branch": 3, "at": "q = (1/5, 1/7, 0)", "equivalent_wavevectors": 4, "frequency_cm-1": 23, "speed_km_per_s": 3.3, "lifetime_ps": 12, "percent_of_heat": 1.6}, {"branch": 2, "at": "q = (0, 0, 1/13)", "equivalent_wavevectors": 2, "frequency_cm-1": 12, "speed_km_per_s": 2.4, "lifetime_ps": 30, "percent_of_heat": 1.4}], "heat_capacity_weighted_anharmonic_linewidth_percent_of_frequency": 4.6, "cubic_forces_at_classical_thermal_displacements_percent_of_harmonic": 26, "four_phonon_percent_of_heat_carrying_phonons_scattering": 10, "tunnelling_percent_of_conductivity": 20}, "structure": {"cell": {"a": 13.844, "b": 9.915, "c": 4.786, "beta": 90.35}, "sites": [["La", "4i", 0.233, 0, 0.7628], ["Al", "4g", 0, 0.3128, 0], ["Te", "4i", 0.3976, 0, 0.2605], ["Te", "8j", 0.1415, 0.1972, 0.2606]], "relaxed_in": "r²SCAN+rVV10", "starting_structure": "a calculated one from the Alexandria database"}, "ground_state": {"method": "r²SCAN+rVV10", "program": "dft", "energy_above_hull_meV_per_atom": 68, "magnetic_order": "none"}, "notes_on_the_results": {"notes": ["The direction of the lowest principal value lies 35° from a.", "The conductivity would be 11% higher without four-phonon scattering, and unchanged in the relaxation-time approximation.", "Our own correction for the longest sound waves, which phono3py's mesh samples poorly, gives 11% of the conductivity.", "The grains' walls are taken to scatter every phonon. The conductivity in grains includes 0.17 W/(m K) of tunnelling, which was calculated again with the walls' scattering added to the modes' widths. The values by axis within one grain include tunnelling.", "Tunnelling isn't calculated again for the mean values without four-phonon scattering and with one isotope of each element, but is held at 0.17 W/(m K).", "By the fitted force constants, the lowest optical mode at Γ is 49 cm⁻¹, with 89% of its kinetic energy on Te (78% on Te2 and 12% on Te1); and the lowest mode of the waves that double the cell, at the zone-boundary point q = (1, 0, 0), is 18 cm⁻¹, with 82% of its kinetic energy on Te (79% on Te2) and 17% on La. Under 40 cm⁻¹ the fit can be off by tens of cm⁻¹, and can hide a weak instability. A mode can be low because its atoms are heavy, so these shares needn't show which atom is held most loosely.", "At 600 K its phonons are strongly damped. Heat then also shifts their frequencies, which is left out, and can change the value by a third or more.", "A separate calculation of its harmonic spectrum, by frozen waves, found no imaginary mode at its own wavevectors."]}, "run_times": {"this_property": ["Drawing of randomly displaced supercells: 1 s on 4 vCPUs (Intel Xeon).", "r²SCAN+rVV10 single point, 146 runs: from 5 s (40 atoms, 4 k-points) to 42 s (40 atoms, 8 k-points) on 16 vCPUs, summing to 38 min.", "r²SCAN DFPT permittivity and Born charges with their ground state (10 atoms, 80 k-points, further k-points of its own for the field's response): 64 s on 16 vCPUs (Intel Xeon).", "phono3py and FourPhonon, phonon Boltzmann transport with three-phonon scattering and randomly sampled four-phonon processes, after a fit of force constants to given forces (10 atoms, 910 three-phonon q-points): 4.4 min on 16 vCPUs (AMD EPYC).", "Together these used 12 vCPU-hours."]}}